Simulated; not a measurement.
{"material": "amorphous Ta₀.₆Al₀.₄O₂.₁ on 4H-SiC", "family": "amorphous insulators on GaN and silicon carbide", "design": {"channel": "4H-SiC", "host": "Ta", "guest": "Al", "share": 0.4, "nitrogen": 0}, "what": "one periodic stack of amorphous Ta₀.₆Al₀.₄O₂.₁ and 4H-SiC(0001), with two interfaces", "formula": "Al12Ta18C120H24O75Si120", "method": "Quenched from the melt with the learned potential PET-MAD, and partly relaxed in r²SCAN with the channel's inner planes held. The barriers use this stack's line-up, HSE06 edges for the channel, and dielectric-dependent PBE0 edges for the vibrating glass. The channel is two mirrored halves, whose backs are capped with hydrogen and face each other across a gap.", "check_against_measurements": {"summary": "Barriers for holes were compared with 18 photoemission values from three groups, mostly of simple oxides on GaN. A change of insulator within one group's values was 0.63 eV off, against 1.03 eV for predicting no change, but among the metal oxides alone it was hardly better than predicting no change. Barriers for electrons failed the same check (1.6 eV off, no better than no change), and oxynitrides, the interface's own dipole and the other properties are unchecked.", "properties": {"barrier for holes": {"bar": "missed, with an error in a change of 0.63 eV, where 0.5 was allowed and predicting no change gives 1.03", "least_change_taken_as_resolved": "0.65 eV"}}, "failed": {"barrier for electrons": "an error in a change of 1.63 eV, against a bar of 0.50 and 1.60 for predicting no change"}}, "caveats": ["The hybrid's gaps of these glasses can miss those of real films by about 2 eV either way. Silica's is 9.9 eV against a measured 8.9 (Afanas'ev and Stesmans, 2000), and MgO's barriers on GaN are 2.3 eV for holes and 0.1 for electrons, against a measured 1.2 and 2.8 (Supardan and colleagues, 2019)."], "caution": "Some of these results are doubtful; see the notes after them.", "quench_ps": 13.8, "barriers_ev": {"electrons": 0.479, "holes": 2.75}, "r2scan_gap_at_one_k_point_ev": 2.664, "largest_force_left_ev_angstrom": 0.113, "structure_from_learned_potential": {"lattice_angstrom": [[9.228, 5.328, 0.0], [-9.228, 5.328, 0.0], [0.0, 0.0, 44.818]], "sites_fractional": [["Si", 0.0028, 0.5027, 0.6117], ["Si", 0.1646, 0.8349, 0.6116], ["Si", 0.0061, 0.0027, 0.613], ["Si", 0.1644, 0.3335, 0.6118], ["Si", 0.334, 0.672, 0.6113], ["Si", 0.3341, 0.1728, 0.6111], ["Si", 0.5016, 0.5024, 0.6113], ["Si", 0.6636, 0.8336, 0.6107], ["Si", 0.4974, 0.9998, 0.6108], ["Si", 0.6633, 0.3327, 0.6116], ["Si", 0.8309, 0.6707, 0.6115], ["Si", 0.8352, 0.173, 0.6117], ["C", 0.1668, 0.6697, 0.5973], ["C", 0.3309, 0.0032, 0.5978], ["C", 0.1665, 0.1689, 0.5972], ["C", 0.3331, 0.5021, 0.5987], ["C", 0.5, 0.8346, 0.5962], ["C", 0.5004, 0.3363, 0.5968], ["C", 0.6652, 0.6684, 0.5967], ["C", 0.8355, 0.0024, 0.5995], ["C", 0.6665, 0.1684, 0.5976], ["C", 0.8331, 0.5017, 0.5991], ["C", 0.999, 0.8351, 0.5975], ["C", 0.0013, 0.337, 0.5969], ["Si", 0.1667, 0.6672, 0.5554], ["Si", 0.3326, 0.0005, 0.5556], ["Si", 0.1664, 0.1667, 0.5554], ["Si", 0.3332, 0.5003, 0.5558], ["Si", 0.4999, 0.8332, 0.5549], ["Si", 0.5, 0.3337, 0.5551], ["Si", 0.6662, 0.6668, 0.555], ["Si", 0.834, 0.0005, 0.5561], ["Si", 0.6667, 0.1671, 0.5555], ["Si", 0.8333, 0.5002, 0.5559], ["Si", 0.9999, 0.8339, 0.5555], ["Si", 0.0003, 0.3341, 0.5552], ["C", 0.1667, 0.5, 0.5414], ["C", 0.3333, 0.8333, 0.5414], ["C", 0.1667, 1.0, 0.5414], ["C", 0.3333, 0.3333, 0.5414], ["C", 0.5, 0.6667, 0.5414], ["C", 0.5, 0.1667, 0.5414], ["C", 0.6667, 0.5, 0.5414], ["C", 0.8333, 0.8333, 0.5414], ["C", 0.6667, 1.0, 0.5414], ["C", 0.8333, 0.3333, 0.5414], ["C", 0.0, 0.6667, 0.5414], ["C", 0.0, 0.1667, 0.5414], ["Si", 0.1667, 0.5, 0.4991], ["Si", 0.3333, 0.8333, 0.4991], ["Si", 0.1667, 1.0, 0.4991], ["Si", 0.3333, 0.3333, 0.4991], ["Si", 0.5, 0.6667, 0.4991], ["Si", 0.5, 0.1667, 0.4991], ["Si", 0.6667, 0.5, 0.4991], ["Si", 0.8333, 0.8333, 0.4991], ["Si", 0.6667, 1.0, 0.4991], ["Si", 0.8333, 0.3333, 0.4991], ["Si", 0.0, 0.6667, 0.4991], ["Si", 0.0, 0.1667, 0.4991], ["C", 0.1667, 0.6667, 0.485], ["C", 0.3333, 0.0, 0.485], ["C", 0.1667, 0.1667, 0.485], ["C", 0.3333, 0.5, 0.485], ["C", 0.5, 0.8333, 0.485], ["C", 0.5, 0.3333, 0.485], ["C", 0.6667, 0.6667, 0.485], ["C", 0.8333, 0.0, 0.485], ["C", 0.6667, 0.1667, 0.485], ["C", 0.8333, 0.5, 0.485], ["C", 0.0, 0.8333, 0.485], ["C", 0.0, 0.3333, 0.485], ["Si", 0.1667, 0.6667, 0.4429], ["Si", 0.3333, 0.0, 0.4429], ["Si", 0.1667, 0.1667, 0.4429], ["Si", 0.3333, 0.5, 0.4429], ["Si", 0.5, 0.8333, 0.4429], ["Si", 0.5, 0.3333, 0.4429], ["Si", 0.6667, 0.6667, 0.4429], ["Si", 0.8333, 0.0, 0.4429], ["Si", 0.6667, 0.1667, 0.4429], ["Si", 0.8333, 0.5, 0.4429], ["Si", 0.0, 0.8333, 0.4429], ["Si", 0.0, 0.3333, 0.4429], ["C", 1.0, 0.5, 0.429], ["C", 0.1667, 0.8333, 0.429], ["C", 0.0, 0.0, 0.429], ["C", 0.1667, 0.3333, 0.429], ["C", 0.3333, 0.6667, 0.429], ["C", 0.3333, 0.1667, 0.429], ["C", 0.5, 0.5, 0.429], ["C", 0.6667, 0.8333, 0.429], ["C", 0.5, 1.0, 0.429], ["C", 0.6667, 0.3333, 0.429], ["C", 0.8333, 0.6667, 0.429], ["C", 0.8333, 0.1667, 0.429], ["Si", 1.0, 0.5, 0.3867], ["Si", 0.1667, 0.8333, 0.3867], ["Si", 0.0, 0.0, 0.3867], ["Si", 0.1667, 0.3333, 0.3867], ["Si", 0.3333, 0.6667, 0.3867], ["Si", 0.3333, 0.1667, 0.3867], ["Si", 0.5, 0.5, 0.3867], ["Si", 0.6667, 0.8333, 0.3867], ["Si", 0.5, 1.0, 0.3867], ["Si", 0.6667, 0.3333, 0.3867], ["Si", 0.8333, 0.6667, 0.3867], ["Si", 0.8333, 0.1667, 0.3867], ["C", 0.1667, 0.6667, 0.3727], ["C", 0.3333, 0.0, 0.3727], ["C", 0.1667, 0.1667, 0.3727], ["C", 0.3333, 0.5, 0.3727], ["C", 0.5, 0.8333, 0.3727], ["C", 0.5, 0.3333, 0.3727], ["C", 0.6667, 0.6667, 0.3727], ["C", 0.8333, 0.0, 0.3727], ["C", 0.6667, 0.1667, 0.3727], ["C", 0.8333, 0.5, 0.3727], ["C", 0.0, 0.8333, 0.3727], ["C", 0.0, 0.3333, 0.3727], ["H", 0.1667, 0.6667, 0.3488], ["H", 0.3333, 0.0, 0.3488], ["H", 0.1667, 0.1667, 0.3488], ["H", 0.3333, 0.5, 0.3488], ["H", 0.5, 0.8333, 0.3488], ["H", 0.5, 0.3333, 0.3488], ["H", 0.6667, 0.6667, 0.3488], ["H", 0.8333, 0.0, 0.3488], ["H", 0.6667, 0.1667, 0.3488], ["H", 0.8333, 0.5, 0.3488], ["H", 0.0, 0.8333, 0.3488], ["H", 0.0, 0.3333, 0.3488], ["Si", 0.0029, 0.5026, 0.0], ["Si", 0.1661, 0.8314, 0.9996], ["Si", 0.0011, 0.0022, 0.0009], ["Si", 0.1629, 0.3329, 0.9996], ["Si", 0.3345, 0.672, 0.0001], ["Si", 0.3296, 0.1674, 0.9997], ["Si", 0.5027, 0.5053, 0.9989], ["Si", 0.6659, 0.8353, 0.001], ["Si", 0.5035, 0.0032, 0.9995], ["Si", 0.6647, 0.3321, 0.9989], ["Si", 0.8323, 0.6712, 0.9992], ["Si", 0.8343, 0.1733, 0.9997], ["C", 0.1673, 0.6674, 0.0148], ["C", 0.3344, 0.0014, 0.0127], ["C", 0.166, 0.1691, 0.0148], ["C", 0.3332, 0.5016, 0.0124], ["C", 0.5009, 0.8366, 0.0145], ["C", 0.4994, 0.3358, 0.0126], ["C", 0.667, 0.6694, 0.0145], ["C", 0.8332, 0.0035, 0.0132], ["C", 0.6666, 0.1686, 0.0142], ["C", 0.8328, 0.5022, 0.0121], ["C", 0.0, 0.8342, 0.0137], ["C", 0.0, 0.3358, 0.0146], ["Si", 0.1668, 0.6666, 0.0564], ["Si", 0.3336, 0.0002, 0.0556], ["Si", 0.1667, 0.1673, 0.0564], ["Si", 0.3333, 0.5001, 0.0555], ["Si", 0.5, 0.834, 0.0564], ["Si", 0.4999, 0.3339, 0.0555], ["Si", 0.6667, 0.667, 0.0563], ["Si", 0.8333, 0.0008, 0.0559], ["Si", 0.6665, 0.1669, 0.0561], ["Si", 0.8331, 0.5004, 0.0554], ["Si", 0.9999, 0.8332, 0.056], ["Si", 0.0001, 0.3337, 0.0563], ["C", 0.1667, 0.5, 0.0701], ["C", 0.3333, 0.8333, 0.0701], ["C", 0.1667, 1.0, 0.0701], ["C", 0.3333, 0.3333, 0.0701], ["C", 0.5, 0.6667, 0.0701], ["C", 0.5, 0.1667, 0.0701], ["C", 0.6667, 0.5, 0.0701], ["C", 0.8333, 0.8333, 0.0701], ["C", 0.6667, 1.0, 0.0701], ["C", 0.8333, 0.3333, 0.0701], ["C", 0.0, 0.6667, 0.0701], ["C", 0.0, 0.1667, 0.0701], ["Si", 0.1667, 0.5, 0.1124], ["Si", 0.3333, 0.8333, 0.1124], ["Si", 0.1667, 1.0, 0.1124], ["Si", 0.3333, 0.3333, 0.1124], ["Si", 0.5, 0.6667, 0.1124], ["Si", 0.5, 0.1667, 0.1124], ["Si", 0.6667, 0.5, 0.1124], ["Si", 0.8333, 0.8333, 0.1124], ["Si", 0.6667, 1.0, 0.1124], ["Si", 0.8333, 0.3333, 0.1124], ["Si", 0.0, 0.6667, 0.1124], ["Si", 0.0, 0.1667, 0.1124], ["C", 0.1667, 0.6667, 0.1264], ["C", 0.3333, 0.0, 0.1264], ["C", 0.1667, 0.1667, 0.1264], ["C", 0.3333, 0.5, 0.1264], ["C", 0.5, 0.8333, 0.1264], ["C", 0.5, 0.3333, 0.1264], ["C", 0.6667, 0.6667, 0.1264], ["C", 0.8333, 0.0, 0.1264], ["C", 0.6667, 0.1667, 0.1264], ["C", 0.8333, 0.5, 0.1264], ["C", 0.0, 0.8333, 0.1264], ["C", 0.0, 0.3333, 0.1264], ["Si", 0.1667, 0.6667, 0.1686], ["Si", 0.3333, 0.0, 0.1686], ["Si", 0.1667, 0.1667, 0.1686], ["Si", 0.3333, 0.5, 0.1686], ["Si", 0.5, 0.8333, 0.1686], ["Si", 0.5, 0.3333, 0.1686], ["Si", 0.6667, 0.6667, 0.1686], ["Si", 0.8333, 0.0, 0.1686], ["Si", 0.6667, 0.1667, 0.1686], ["Si", 0.8333, 0.5, 0.1686], ["Si", 0.0, 0.8333, 0.1686], ["Si", 0.0, 0.3333, 0.1686], ["C", 1.0, 0.5, 0.1825], ["C", 0.1667, 0.8333, 0.1825], ["C", 0.0, 0.0, 0.1825], ["C", 0.1667, 0.3333, 0.1825], ["C", 0.3333, 0.6667, 0.1825], ["C", 0.3333, 0.1667, 0.1825], ["C", 0.5, 0.5, 0.1825], ["C", 0.6667, 0.8333, 0.1825], ["C", 0.5, 1.0, 0.1825], ["C", 0.6667, 0.3333, 0.1825], ["C", 0.8333, 0.6667, 0.1825], ["C", 0.8333, 0.1667, 0.1825], ["Si", 1.0, 0.5, 0.2247], ["Si", 0.1667, 0.8333, 0.2247], ["Si", 0.0, 0.0, 0.2247], ["Si", 0.1667, 0.3333, 0.2247], ["Si", 0.3333, 0.6667, 0.2247], ["Si", 0.3333, 0.1667, 0.2247], ["Si", 0.5, 0.5, 0.2247], ["Si", 0.6667, 0.8333, 0.2247], ["Si", 0.5, 1.0, 0.2247], ["Si", 0.6667, 0.3333, 0.2247], ["Si", 0.8333, 0.6667, 0.2247], ["Si", 0.8333, 0.1667, 0.2247], ["C", 0.1667, 0.6667, 0.2388], ["C", 0.3333, 0.0, 0.2388], ["C", 0.1667, 0.1667, 0.2388], ["C", 0.3333, 0.5, 0.2388], ["C", 0.5, 0.8333, 0.2388], ["C", 0.5, 0.3333, 0.2388], ["C", 0.6667, 0.6667, 0.2388], ["C", 0.8333, 0.0, 0.2388], ["C", 0.6667, 0.1667, 0.2388], ["C", 0.8333, 0.5, 0.2388], ["C", 0.0, 0.8333, 0.2388], ["C", 0.0, 0.3333, 0.2388], ["H", 0.1667, 0.6667, 0.2627], ["H", 0.3333, 0.0, 0.2627], ["H", 0.1667, 0.1667, 0.2627], ["H", 0.3333, 0.5, 0.2627], ["H", 0.5, 0.8333, 0.2627], ["H", 0.5, 0.3333, 0.2627], ["H", 0.6667, 0.6667, 0.2627], ["H", 0.8333, 0.0, 0.2627], ["H", 0.6667, 0.1667, 0.2627], ["H", 0.8333, 0.5, 0.2627], ["H", 0.0, 0.8333, 0.2627], ["H", 0.0, 0.3333, 0.2627], ["O", 0.9836, 0.3325, 0.7598], ["Ta", 0.2084, 0.6474, 0.7826], ["O", 0.2649, 0.8253, 0.7985], ["O", 0.3452, 0.6975, 0.9638], ["Al", 0.4547, 0.7843, 0.7264], ["O", 0.8248, 0.9979, 0.7541], ["Al", 0.5081, 0.8582, 0.6686], ["Ta", 0.4795, 0.3467, 0.8963], ["O", 0.7355, 0.1517, 0.8493], ["O", 0.7233, 0.4818, 0.7856], ["O", 0.1495, 0.0192, 0.8134], ["Ta", 0.5127, 0.3484, 0.6756], ["O", 0.3063, 0.1625, 0.9637], ["O", 0.4777, 0.8705, 0.86], ["O", 0.8387, 0.1984, 0.9634], ["O", 0.8204, 0.6883, 0.6474], ["Ta", 0.152, 0.1462, 0.9374], ["Al", 0.9211, 0.2189, 0.8393], ["Al", 0.04, 0.8734, 0.6787], ["Ta", 0.561, 0.5004, 0.776], ["O", 0.8648, 0.8322, 0.695], ["O", 0.6318, 0.5327, 0.9055], ["O", 0.9975, 0.1754, 0.9182], ["O", 0.6101, 0.6882, 0.764], ["Ta", 0.1586, 0.6713, 0.9336], ["O", 0.3526, 0.8026, 0.6965], ["Al", 0.8436, 0.0218, 0.9017], ["Al", 0.5041, 0.8428, 0.9426], ["O", 0.348, 0.8026, 0.9148], ["O", 0.5519, 0.7375, 0.6998], ["Al", 0.4249, 0.741, 0.8876], ["O", 0.3649, 0.5833, 0.8672], ["O", 0.5179, 0.5044, 0.6482], ["Ta", 0.8494, 0.396, 0.7801], ["Al", 0.1692, 0.1819, 0.6719], ["O", 0.1376, 0.5013, 0.9172], ["O", 0.0563, 0.7326, 0.6978], ["O", 0.5259, 0.5312, 0.9624], ["O", 0.6191, 0.9257, 0.8021], ["O", 0.8152, 0.6819, 0.9625], ["O", 0.1595, 0.8084, 0.964], ["O", 0.487, 0.9816, 0.6458], ["O", 0.8269, 0.8397, 0.8059], ["O", 0.8219, 0.2795, 0.7055], ["Ta", 0.6699, 0.6775, 0.9361], ["O", 0.68, 0.0167, 0.9158], ["O", 0.1083, 0.319, 0.8503], ["O", 0.0108, 0.0098, 0.9646], ["O", 0.3238, 0.6615, 0.7511], ["O", 0.8469, 0.318, 0.9154], ["Ta", 0.3047, 0.1655, 0.7302], ["O", 0.3373, 0.1987, 0.6477], ["O", 0.525, 0.0038, 0.9623], ["O", 0.0343, 0.1956, 0.696], ["O", 0.5382, 0.7293, 0.9152], ["O", 0.3368, 0.6906, 0.6478], ["O", 0.8982, 0.3517, 0.8156], ["O", 0.1641, 0.1901, 0.752], ["Al", 0.9942, 0.8375, 0.8993], ["O", 0.0391, 0.0092, 0.6496], ["Ta", 0.9703, 0.9543, 0.8325], ["O", 0.852, 0.1999, 0.6474], ["O", 0.0207, 0.5058, 0.6485], ["O", 0.3219, 0.3148, 0.9171], ["O", 0.1748, 0.039, 0.6991], ["O", 0.4562, 0.0917, 0.8185], ["Ta", 0.9883, 0.1658, 0.7655], ["O", 0.3191, 0.0544, 0.7599], ["O", 0.7032, 0.2367, 0.7596], ["O", 0.4981, 0.1946, 0.7067], ["O", 0.6363, 0.0135, 0.6907], ["O", 0.8998, 0.0477, 0.8617], ["Ta", 0.168, 0.6732, 0.6781], ["O", 0.1411, 0.3162, 0.963], ["O", 0.6401, 0.3283, 0.6481], ["O", 0.2373, 0.5354, 0.8104], ["O", 0.4562, 0.3596, 0.7488], ["O", 0.1196, 0.5004, 0.6979], ["O", 0.9719, 0.8298, 0.8602], ["O", 0.6432, 0.8183, 0.6476], ["Ta", 0.9746, 0.3152, 0.6801], ["O", 0.0163, 0.5843, 0.7709], ["O", 0.1326, 0.0129, 0.9087], ["O", 0.1464, 0.8212, 0.6483], ["Al", 0.2944, 0.0047, 0.7982], ["O", 0.4034, 0.3429, 0.8586], ["O", 0.656, 0.31, 0.9626], ["Ta", 0.6785, 0.19, 0.9324], ["Al", 0.0066, 0.3409, 0.9378], ["O", 0.9667, 0.1377, 0.8071], ["O", 0.4341, 0.458, 0.8071], ["Ta", 0.5681, 0.0119, 0.8318], ["O", 0.5438, 0.2147, 0.9049], ["O", 0.8336, 0.8471, 0.9115], ["O", 0.6424, 0.5177, 0.697], ["O", 0.02, 0.5026, 0.9635], ["O", 0.6508, 0.8263, 0.9638], ["O", 0.5394, 0.9541, 0.7438], ["O", 0.0353, 0.7059, 0.91], ["Al", 0.7117, 0.8623, 0.7803], ["Ta", 0.6924, 0.7026, 0.6791], ["O", 0.3342, 0.3087, 0.6952], ["Ta", 0.2986, 0.4391, 0.8404], ["Ta", 0.6308, 0.1261, 0.7207], ["O", 0.1514, 0.3165, 0.6482]]}, "structure_after_r2scan": {"lattice_angstrom": [[9.228, 5.328, 0.0], [-9.228, 5.328, 0.0], [0.0, 0.0, 44.818]], "sites_fractional": [["Si", 0.0024, 0.4995, 0.6115], ["Si", 0.164, 0.8319, 0.6114], ["Si", 0.005, 0.9999, 0.6125], ["Si", 0.1639, 0.3304, 0.6118], ["Si", 0.3337, 0.6694, 0.6111], ["Si", 0.3335, 0.1698, 0.6108], ["Si", 0.5015, 0.5001, 0.6112], ["Si", 0.6634, 0.831, 0.6106], ["Si", 0.4974, 0.9974, 0.611], ["Si", 0.663, 0.3299, 0.6115], ["Si", 0.8316, 0.6689, 0.6114], ["Si", 0.8346, 0.1701, 0.6117], ["C", 0.1664, 0.6671, 0.5973], ["C", 0.331, 0.0008, 0.598], ["C", 0.1661, 0.1667, 0.5971], ["C", 0.3328, 0.4995, 0.5989], ["C", 0.4998, 0.8326, 0.5962], ["C", 0.5002, 0.3342, 0.5968], ["C", 0.6654, 0.6661, 0.5969], ["C", 0.8348, 0.9999, 0.5995], ["C", 0.666, 0.1659, 0.5977], ["C", 0.833, 0.4997, 0.5993], ["C", 0.999, 0.8329, 0.5973], ["C", 0.0009, 0.3342, 0.5969], ["Si", 0.1666, 0.6667, 0.5553], ["Si", 0.3325, 0.0001, 0.5556], ["Si", 0.1663, 0.1664, 0.5553], ["Si", 0.3332, 0.4998, 0.5558], ["Si", 0.4999, 0.8329, 0.5549], ["Si", 0.5, 0.3334, 0.5551], ["Si", 0.6662, 0.6664, 0.5551], ["Si", 0.8338, 1.0, 0.556], ["Si", 0.6666, 0.1666, 0.5555], ["Si", 0.8333, 0.4998, 0.5559], ["Si", 0.9998, 0.8335, 0.5553], ["Si", 0.0004, 0.3336, 0.5552], ["C", 0.1667, 0.5, 0.5414], ["C", 0.3333, 0.8333, 0.5414], ["C", 0.1667, 1.0, 0.5414], ["C", 0.3333, 0.3333, 0.5414], ["C", 0.5, 0.6667, 0.5414], ["C", 0.5, 0.1667, 0.5414], ["C", 0.6667, 0.5, 0.5414], ["C", 0.8333, 0.8333, 0.5414], ["C", 0.6667, 1.0, 0.5414], ["C", 0.8333, 0.3333, 0.5414], ["C", 0.0, 0.6667, 0.5414], ["C", 0.0, 0.1667, 0.5414], ["Si", 0.1667, 0.5, 0.4991], ["Si", 0.3333, 0.8333, 0.4991], ["Si", 0.1667, 1.0, 0.4991], ["Si", 0.3333, 0.3333, 0.4991], ["Si", 0.5, 0.6667, 0.4991], ["Si", 0.5, 0.1667, 0.4991], ["Si", 0.6667, 0.5, 0.4991], ["Si", 0.8333, 0.8333, 0.4991], ["Si", 0.6667, 1.0, 0.4991], ["Si", 0.8333, 0.3333, 0.4991], ["Si", 0.0, 0.6667, 0.4991], ["Si", 0.0, 0.1667, 0.4991], ["C", 0.1667, 0.6667, 0.485], ["C", 0.3333, 0.0, 0.485], ["C", 0.1667, 0.1667, 0.485], ["C", 0.3333, 0.5, 0.485], ["C", 0.5, 0.8333, 0.485], ["C", 0.5, 0.3333, 0.485], ["C", 0.6667, 0.6667, 0.485], ["C", 0.8333, 0.0, 0.485], ["C", 0.6667, 0.1667, 0.485], ["C", 0.8333, 0.5, 0.485], ["C", 0.0, 0.8333, 0.485], ["C", 0.0, 0.3333, 0.485], ["Si", 0.1667, 0.6667, 0.4429], ["Si", 0.3333, 0.0, 0.4429], ["Si", 0.1667, 0.1667, 0.4429], ["Si", 0.3333, 0.5, 0.4429], ["Si", 0.5, 0.8333, 0.4429], ["Si", 0.5, 0.3333, 0.4429], ["Si", 0.6667, 0.6667, 0.4429], ["Si", 0.8333, 0.0, 0.4429], ["Si", 0.6667, 0.1667, 0.4429], ["Si", 0.8333, 0.5, 0.4429], ["Si", 0.0, 0.8333, 0.4429], ["Si", 0.0, 0.3333, 0.4429], ["C", 1.0, 0.5, 0.429], ["C", 0.1667, 0.8333, 0.429], ["C", 0.0, 0.0, 0.429], ["C", 0.1667, 0.3333, 0.429], ["C", 0.3333, 0.6667, 0.429], ["C", 0.3333, 0.1667, 0.429], ["C", 0.5, 0.5, 0.429], ["C", 0.6667, 0.8333, 0.429], ["C", 0.5, 1.0, 0.429], ["C", 0.6667, 0.3333, 0.429], ["C", 0.8333, 0.6667, 0.429], ["C", 0.8333, 0.1667, 0.429], ["Si", 1.0, 0.5, 0.3867], ["Si", 0.1667, 0.8333, 0.3867], ["Si", 0.0, 0.0, 0.3867], ["Si", 0.1667, 0.3333, 0.3867], ["Si", 0.3333, 0.6667, 0.3867], ["Si", 0.3333, 0.1667, 0.3867], ["Si", 0.5, 0.5, 0.3867], ["Si", 0.6667, 0.8333, 0.3867], ["Si", 0.5, 1.0, 0.3867], ["Si", 0.6667, 0.3333, 0.3867], ["Si", 0.8333, 0.6667, 0.3867], ["Si", 0.8333, 0.1667, 0.3867], ["C", 0.1667, 0.6667, 0.3727], ["C", 0.3333, 0.0, 0.3727], ["C", 0.1667, 0.1667, 0.3727], ["C", 0.3333, 0.5, 0.3727], ["C", 0.5, 0.8333, 0.3727], ["C", 0.5, 0.3333, 0.3727], ["C", 0.6667, 0.6667, 0.3727], ["C", 0.8333, 0.0, 0.3727], ["C", 0.6667, 0.1667, 0.3727], ["C", 0.8333, 0.5, 0.3727], ["C", 0.0, 0.8333, 0.3727], ["C", 0.0, 0.3333, 0.3727], ["H", 0.1667, 0.6667, 0.3488], ["H", 0.3333, 0.0, 0.3488], ["H", 0.1667, 0.1667, 0.3488], ["H", 0.3333, 0.5, 0.3488], ["H", 0.5, 0.8333, 0.3488], ["H", 0.5, 0.3333, 0.3488], ["H", 0.6667, 0.6667, 0.3488], ["H", 0.8333, 0.0, 0.3488], ["H", 0.6667, 0.1667, 0.3488], ["H", 0.8333, 0.5, 0.3488], ["H", 0.0, 0.8333, 0.3488], ["H", 0.0, 0.3333, 0.3488], ["Si", 0.0034, 0.5002, 0.0003], ["Si", 0.1658, 0.8285, 0.9997], ["Si", 0.0011, 0.9997, 0.0011], ["Si", 0.1629, 0.3301, 0.9998], ["Si", 0.3347, 0.6698, 0.0002], ["Si", 0.3293, 0.1647, 1.0], ["Si", 0.5022, 0.5022, 0.9994], ["Si", 0.6658, 0.8324, 0.0011], ["Si", 0.5037, 0.0005, 0.9997], ["Si", 0.6646, 0.329, 0.999], ["Si", 0.8323, 0.6685, 0.9996], ["Si", 0.8345, 0.1707, 0.0002], ["C", 0.1675, 0.6654, 0.0149], ["C", 0.3344, 0.9989, 0.0126], ["C", 0.166, 0.1669, 0.015], ["C", 0.3329, 0.4995, 0.0124], ["C", 0.5011, 0.8343, 0.0146], ["C", 0.4994, 0.3331, 0.0127], ["C", 0.6669, 0.667, 0.0147], ["C", 0.8331, 0.0009, 0.0132], ["C", 0.6667, 0.1662, 0.0144], ["C", 0.8329, 0.4997, 0.0121], ["C", 0.0002, 0.8321, 0.0138], ["C", 0.0003, 0.3337, 0.0147], ["Si", 0.1668, 0.6662, 0.0564], ["Si", 0.3336, 0.9996, 0.0556], ["Si", 0.1665, 0.1669, 0.0564], ["Si", 0.333, 0.4996, 0.0555], ["Si", 0.5001, 0.8336, 0.0564], ["Si", 0.4999, 0.3333, 0.0556], ["Si", 0.6667, 0.6666, 0.0564], ["Si", 0.8331, 0.0003, 0.056], ["Si", 0.6665, 0.1664, 0.0562], ["Si", 0.8331, 0.4999, 0.0554], ["Si", 1.0, 0.8328, 0.056], ["Si", 0.0001, 0.3333, 0.0563], ["C", 0.1667, 0.5, 0.0701], ["C", 0.3333, 0.8333, 0.0701], ["C", 0.1667, 1.0, 0.0701], ["C", 0.3333, 0.3333, 0.0701], ["C", 0.5, 0.6667, 0.0701], ["C", 0.5, 0.1667, 0.0701], ["C", 0.6667, 0.5, 0.0701], ["C", 0.8333, 0.8333, 0.0701], ["C", 0.6667, 1.0, 0.0701], ["C", 0.8333, 0.3333, 0.0701], ["C", 0.0, 0.6667, 0.0701], ["C", 0.0, 0.1667, 0.0701], ["Si", 0.1667, 0.5, 0.1124], ["Si", 0.3333, 0.8333, 0.1124], ["Si", 0.1667, 1.0, 0.1124], ["Si", 0.3333, 0.3333, 0.1124], ["Si", 0.5, 0.6667, 0.1124], ["Si", 0.5, 0.1667, 0.1124], ["Si", 0.6667, 0.5, 0.1124], ["Si", 0.8333, 0.8333, 0.1124], ["Si", 0.6667, 1.0, 0.1124], ["Si", 0.8333, 0.3333, 0.1124], ["Si", 0.0, 0.6667, 0.1124], ["Si", 0.0, 0.1667, 0.1124], ["C", 0.1667, 0.6667, 0.1264], ["C", 0.3333, 0.0, 0.1264], ["C", 0.1667, 0.1667, 0.1264], ["C", 0.3333, 0.5, 0.1264], ["C", 0.5, 0.8333, 0.1264], ["C", 0.5, 0.3333, 0.1264], ["C", 0.6667, 0.6667, 0.1264], ["C", 0.8333, 0.0, 0.1264], ["C", 0.6667, 0.1667, 0.1264], ["C", 0.8333, 0.5, 0.1264], ["C", 0.0, 0.8333, 0.1264], ["C", 0.0, 0.3333, 0.1264], ["Si", 0.1667, 0.6667, 0.1686], ["Si", 0.3333, 0.0, 0.1686], ["Si", 0.1667, 0.1667, 0.1686], ["Si", 0.3333, 0.5, 0.1686], ["Si", 0.5, 0.8333, 0.1686], ["Si", 0.5, 0.3333, 0.1686], ["Si", 0.6667, 0.6667, 0.1686], ["Si", 0.8333, 0.0, 0.1686], ["Si", 0.6667, 0.1667, 0.1686], ["Si", 0.8333, 0.5, 0.1686], ["Si", 0.0, 0.8333, 0.1686], ["Si", 0.0, 0.3333, 0.1686], ["C", 1.0, 0.5, 0.1825], ["C", 0.1667, 0.8333, 0.1825], ["C", 0.0, 0.0, 0.1825], ["C", 0.1667, 0.3333, 0.1825], ["C", 0.3333, 0.6667, 0.1825], ["C", 0.3333, 0.1667, 0.1825], ["C", 0.5, 0.5, 0.1825], ["C", 0.6667, 0.8333, 0.1825], ["C", 0.5, 1.0, 0.1825], ["C", 0.6667, 0.3333, 0.1825], ["C", 0.8333, 0.6667, 0.1825], ["C", 0.8333, 0.1667, 0.1825], ["Si", 1.0, 0.5, 0.2247], ["Si", 0.1667, 0.8333, 0.2247], ["Si", 0.0, 0.0, 0.2247], ["Si", 0.1667, 0.3333, 0.2247], ["Si", 0.3333, 0.6667, 0.2247], ["Si", 0.3333, 0.1667, 0.2247], ["Si", 0.5, 0.5, 0.2247], ["Si", 0.6667, 0.8333, 0.2247], ["Si", 0.5, 1.0, 0.2247], ["Si", 0.6667, 0.3333, 0.2247], ["Si", 0.8333, 0.6667, 0.2247], ["Si", 0.8333, 0.1667, 0.2247], ["C", 0.1667, 0.6667, 0.2388], ["C", 0.3333, 0.0, 0.2388], ["C", 0.1667, 0.1667, 0.2388], ["C", 0.3333, 0.5, 0.2388], ["C", 0.5, 0.8333, 0.2388], ["C", 0.5, 0.3333, 0.2388], ["C", 0.6667, 0.6667, 0.2388], ["C", 0.8333, 0.0, 0.2388], ["C", 0.6667, 0.1667, 0.2388], ["C", 0.8333, 0.5, 0.2388], ["C", 0.0, 0.8333, 0.2388], ["C", 0.0, 0.3333, 0.2388], ["H", 0.1667, 0.6667, 0.2627], ["H", 0.3333, 0.0, 0.2627], ["H", 0.1667, 0.1667, 0.2627], ["H", 0.3333, 0.5, 0.2627], ["H", 0.5, 0.8333, 0.2627], ["H", 0.5, 0.3333, 0.2627], ["H", 0.6667, 0.6667, 0.2627], ["H", 0.8333, 0.0, 0.2627], ["H", 0.6667, 0.1667, 0.2627], ["H", 0.8333, 0.5, 0.2627], ["H", 0.0, 0.8333, 0.2627], ["H", 0.0, 0.3333, 0.2627], ["O", 0.9821, 0.3059, 0.7599], ["Ta", 0.2128, 0.6268, 0.7822], ["O", 0.2658, 0.8021, 0.799], ["O", 0.3463, 0.6956, 0.9638], ["Al", 0.4531, 0.7786, 0.7255], ["O", 0.8225, 0.9686, 0.7544], ["Al", 0.5042, 0.85, 0.6678], ["Ta", 0.4805, 0.3355, 0.8967], ["O", 0.7307, 0.1182, 0.8457], ["O", 0.7251, 0.4574, 0.7879], ["O", 0.1511, 0.9956, 0.8133], ["Ta", 0.5105, 0.3417, 0.6753], ["O", 0.3054, 0.1582, 0.964], ["O", 0.4691, 0.8479, 0.8587], ["O", 0.8398, 0.1945, 0.9638], ["O", 0.8247, 0.6878, 0.6476], ["Ta", 0.1521, 0.1407, 0.9375], ["Al", 0.9219, 0.1953, 0.8385], ["Al", 0.0318, 0.8606, 0.677], ["Ta", 0.5622, 0.4718, 0.7766], ["O", 0.8599, 0.8236, 0.6953], ["O", 0.6312, 0.5227, 0.9064], ["O", 0.9962, 0.1682, 0.9182], ["O", 0.6183, 0.6586, 0.7639], ["Ta", 0.1615, 0.666, 0.934], ["O", 0.3496, 0.7974, 0.6964], ["Al", 0.8439, 0.0117, 0.902], ["Al", 0.5076, 0.8398, 0.9419], ["O", 0.3493, 0.7955, 0.9142], ["O", 0.5476, 0.7278, 0.6996], ["Al", 0.4199, 0.724, 0.8874], ["O", 0.3645, 0.5634, 0.868], ["O", 0.5183, 0.5008, 0.6485], ["Ta", 0.8524, 0.3762, 0.7805], ["Al", 0.1689, 0.1734, 0.6716], ["O", 0.1389, 0.495, 0.9177], ["O", 0.0495, 0.7213, 0.6972], ["O", 0.5238, 0.5247, 0.9628], ["O", 0.6088, 0.8849, 0.8005], ["O", 0.8147, 0.6773, 0.9629], ["O", 0.1592, 0.8033, 0.9641], ["O", 0.4865, 0.9782, 0.6461], ["O", 0.8282, 0.8148, 0.8071], ["O", 0.8237, 0.2723, 0.7051], ["Ta", 0.6674, 0.668, 0.9366], ["O", 0.6808, 0.0082, 0.9164], ["O", 0.1103, 0.2984, 0.8495], ["O", 0.0104, 0.0056, 0.9648], ["O", 0.332, 0.6506, 0.7507], ["O", 0.8475, 0.3126, 0.9159], ["Ta", 0.3029, 0.1438, 0.7292], ["O", 0.3357, 0.1947, 0.6476], ["O", 0.5277, 0.9997, 0.9624], ["O", 0.0348, 0.1881, 0.6962], ["O", 0.5366, 0.7203, 0.9152], ["O", 0.3362, 0.6872, 0.6477], ["O", 0.9014, 0.3312, 0.816], ["O", 0.1635, 0.1667, 0.7519], ["Al", 0.9937, 0.8286, 0.9004], ["O", 0.0365, 0.0036, 0.6493], ["Ta", 0.9732, 0.9358, 0.8326], ["O", 0.8504, 0.1936, 0.6475], ["O", 0.0215, 0.4997, 0.6484], ["O", 0.3234, 0.3075, 0.9173], ["O", 0.1716, 0.025, 0.6977], ["O", 0.459, 0.07, 0.8153], ["Ta", 0.9861, 0.1392, 0.7647], ["O", 0.3078, 0.0224, 0.7578], ["O", 0.7073, 0.2204, 0.7592], ["O", 0.4973, 0.183, 0.7055], ["O", 0.6367, 0.0027, 0.6902], ["O", 0.9032, 0.0318, 0.8621], ["Ta", 0.1649, 0.6659, 0.6778], ["O", 0.1403, 0.3102, 0.9632], ["O", 0.6378, 0.3215, 0.6481], ["O", 0.2424, 0.5168, 0.8101], ["O", 0.4553, 0.3295, 0.7495], ["O", 0.1202, 0.4944, 0.6979], ["O", 0.973, 0.8149, 0.8613], ["O", 0.6404, 0.8116, 0.6476], ["Ta", 0.9775, 0.3088, 0.6796], ["O", 0.0199, 0.5611, 0.7705], ["O", 0.1317, 0.005, 0.9093], ["O", 0.1439, 0.815, 0.6481], ["Al", 0.2929, 0.9805, 0.7965], ["O", 0.4051, 0.3247, 0.8589], ["O", 0.6555, 0.3044, 0.9628], ["Ta", 0.6792, 0.1838, 0.933], ["Al", 0.0062, 0.3345, 0.9383], ["O", 0.9675, 0.1137, 0.8066], ["O", 0.4374, 0.4373, 0.8076], ["Ta", 0.5612, 0.9804, 0.8289], ["O", 0.5421, 0.2025, 0.9058], ["O", 0.8336, 0.8384, 0.9121], ["O", 0.6402, 0.5101, 0.6972], ["O", 0.0227, 0.4983, 0.9638], ["O", 0.6501, 0.8199, 0.9639], ["O", 0.536, 0.9476, 0.7431], ["O", 0.0342, 0.6969, 0.9109], ["Al", 0.714, 0.831, 0.7804], ["Ta", 0.6887, 0.6945, 0.6789], ["O", 0.3315, 0.2965, 0.6959], ["Ta", 0.301, 0.4205, 0.8407], ["Ta", 0.6317, 0.1171, 0.7195], ["O", 0.1505, 0.3107, 0.6484]]}, "definitions": "The barrier for holes is the channel's valence edge less the insulator's, and that for electrons is the insulator's conduction edge less the channel's. By our own rule, the glass's valence edge passes over one filled level for every 20 anions, which in oxides usually puts it 0.2 to 0.7 eV under the highest, and with nitrogen can put it further. Its conduction edge passes over up to as many empty levels that are spread over fewer than ten atoms.", "notes_on_the_results": {"known_limit": "Against 12 measured cases on GaN and SiC, ten of this method's conduction edges were within about 0.8 eV, as often high as low. MgO's was about 3 eV too low, and that of an oxide of Al and Ti 1.5 eV too high. So a change in the barrier for electrons between insulators was no better than predicting none. "}, "run_times": ["r²SCAN and HSE06 on the channel's crystal (8 atoms): 8 s on 16 vCPUs (Intel Xeon).", "melt, quench and vibrations of the glass with PET-MAD, 6 runs (105 atoms): 1,544 to 1,998 s each on 4 vCPUs (AMD EPYC, Intel Xeon).", "r²SCAN relaxation of the glass in the DFT code, 6 runs (105 atoms): 143 to 488 s each on 16 vCPUs (AMD EPYC).", "levels of the glass in the DFT code, once with HSE06 and twice with dielectric-dependent PBE0, 6 runs (105 atoms): 181 to 343 s each on 16 vCPUs (AMD EPYC).", "melt and quench of the insulator on the channel with PET-MAD, 10 runs (273 atoms): 668 to 1,260 s each on 16 vCPUs (AMD EPYC, Intel Xeon).", "r²SCAN relaxation of the stack in the DFT code, 10 runs (369 atoms): 158 to 408 s each on 16 vCPUs (AMD EPYC, Intel Xeon)."]}